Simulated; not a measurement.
{"formula": "WMoS4", "space_group": "Amm2", "property": "doping limits", "method": {"name": "r²SCAN+rVV10 supercells of the charged native defects, at one k-point, corrected for their size, and set against HSE06's band edges", "program": "VASP 6.6.1, with our DFT code for the band edges and the permittivity, and pydefect 0.10.1 for the correction", "known_error": "Where two crystals' limits differed by 0.75 eV or more, the one with the lower value had reached the higher measured carrier density in 26 of 26 p-type pairs, mostly against three oxides, and 36 of 47 n-type ones, and in wide gaps the limits can be too hopeful by 0.7 eV or more."}, "notes": ["The limits are from vacancies of W, Mo and S; interstitial W, Mo and S; the antisites S on W, S on Mo, W on S and Mo on S. Net charges are in brackets, with any spin. With its electrons paired, each is taken at its usual charges, or, if it has none, at growing charges of both signs, up to one that is too great for it, and beyond 4 only as far as its ions' full charges lead. Unpaired electrons are tried where one of those states has a level for them. A listed state needn't be the defect's stable one anywhere in the gap, and at a high charge may include carriers that the host traps beside it. The supercell has 54 atoms, and its images lie 9.5 Å apart. There, at one mean-value k-point, away from Γ, VASP relaxed 117 defect structures with PBEsol, and then, with r²SCAN+rVV10, each defect's best at each charge that it held. A relaxation stops, often at its first step in the second functional, once it is predicted to gain under 4 meV more in the first or 8 meV in the second, and that gain is counted. One that runs out of steps may have up to 50 meV left. The size correction (after Kumagai and Oba) uses a static permittivity of 5.3 to 14.0 by axis.", "A limit is the Fermi level at which the first of these native defects costs nothing, and says nothing of whether a dopant dissolves or is shallow.", "The remaining notes are on the crystal's structure and ground state.", "The gap in r²SCAN+rVV10 is typically 20 to 30% too narrow, by our tests."], "caution": "Some of these results are doubtful; see the notes after them.", "values": {"host_band_gap_eV": 1.53, "p_type_limit_above_valence_band_eV": -1.72, "n_type_limit_below_conduction_band_eV": -0.92, "growth_for_these_limits": "the best for each doping", "are_only_lower_bounds": true}, "structure": {"cell": {"a": 3.179, "b": 12.642, "c": 5.488}, "sites": [["W", "2a", 0, 0, 0], ["Mo", "2b", 0.5, 0, 0.4978], ["S", "4d", 0, 0.1233, 0.3319], ["S", "4e", 0.5, 0.1231, 0.8329]], "relaxed_in": "r²SCAN+rVV10", "starting_structure": "a calculated one from the Open Quantum Materials Database"}, "ground_state": {"method": "r²SCAN+rVV10", "program": "our DFT code", "energy_above_hull_meV_per_atom": 3, "magnetic_order": "none"}, "notes_on_the_results": {"notes": ["Aligned by the mean electrostatic potential, HSE06's valence-band top lies 0.26 eV below r²SCAN+rVV10's, and its conduction-band bottom 0.14 eV above r²SCAN+rVV10's, whose gap is 1.13 eV with the supercell's settings. These values leave out spin–orbit coupling, which narrows the ground state's gap by 0.04 eV. The chemical potentials are bounded by the crystal's competing phases, calculated in our DFT code with r²SCAN+rVV10 at 0 K. Any lower form of its own formula is ignored. These energies put the crystal 3 meV per atom above its competing phases of other formulas, which is within the functional's error, so it is taken as level with them, which narrows the chemical potentials' range or fixes them.", "p-type limit: −1.72 eV, counted from the valence-band top into the gap, and so inside the band. Only with the Fermi level there would interstitial Mo (4+, spin 1) cost nothing. This is with chemical potentials, counted from the elements at 0 K, of −2.75 eV for W, −2.97 eV for Mo and 0.00 eV for S, in equilibrium with elemental S, solid MoS₂ from the Materials Project and solid WS₂ from the Materials Project.", "In that growth, with the Fermi level at the valence-band top, the formation energies, in the order in which the donors would pin it, are 6.87 eV for interstitial Mo (4+, spin 1), 7.36 eV for interstitial W (4+, spin 1), 7.48 eV for S on W (4+), 5.66 eV for interstitial Mo (3+, spin 3/2), 5.93 eV for S on W (3+, spin 1/2), 4.01 eV for S on Mo (2+), 4.08 eV for S on W (2+), 6.61 eV for interstitial W (3+, spin 3/2), 10.51 eV for W on S (4+, spin 1), 9.11 eV for W on S (3+, spin 3/2), 3.51 eV for S on Mo (+, spin 1/2), 3.55 eV for S on W (+, spin 1/2), 7.92 eV for Mo on S (2+), 8.45 eV for W on S (2+), 7.51 eV for Mo on S (+, spin 1/2) and 8.39 eV for W on S (+, spin 1/2). Where a defect costs more at a greater charge, by these energies it never takes that charge with the Fermi level in the gap. Interstitial Mo (4+, spin 1) has 6 S at 2.31 to 2.72 Å.", "n-type limit: −0.92 eV, counted from the conduction-band bottom into the gap, and so inside the band. Only with the Fermi level there would the S vacancy (3−, spin 1/2) and the W vacancy (5−, spin 1/2) cost nothing. This is with chemical potentials, counted from the elements at 0 K, of −1.40 eV for W, −1.63 eV for Mo and −0.67 eV for S, in equilibrium with solid MoS₂ from the Materials Project and solid WS₂ from the Materials Project.", "In that growth, with the Fermi level at the conduction-band bottom, the formation energies, in the order in which the acceptors would pin it, are 2.77 eV for the S vacancy (3−, spin 1/2), 4.62 eV for the W vacancy (5−, spin 1/2), 3.74 eV for the W vacancy (4−), 4.77 eV for the Mo vacancy (5−, spin 1/2), 3.86 eV for the Mo vacancy (4−), 1.97 eV for the S vacancy (2−, spin 1), 3.51 eV for the W vacancy (3−, spin 1/2), 3.59 eV for the Mo vacancy (3−, spin 1/2), 5.99 eV for S on W (4−), 6.26 eV for S on Mo (4−), 4.89 eV for S on W (3−, spin 1/2), 5.33 eV for S on Mo (3−, spin 1/2), 1.85 eV for the S vacancy (−, spin 1/2), 7.97 eV for Mo on S (4−), 4.40 eV for S on W (2−), 9.08 eV for W on S (4−), 4.58 eV for S on Mo (2−), 7.15 eV for Mo on S (3−, spin 1/2), 5.04 eV for interstitial S (2−, spin 1), 7.77 eV for interstitial S (3−, spin 1/2), 8.23 eV for W on S (3−, spin 1/2), 6.49 eV for Mo on S (2−), 7.38 eV for W on S (2−), 4.63 eV for S on W (−, spin 1/2), 4.69 eV for interstitial S (−, spin 1/2), 4.75 eV for S on Mo (−, spin 1/2), 5.11 eV for Mo on S (−, spin 3/2) and 6.53 eV for W on S (−, spin 3/2). Where a defect costs more at a greater charge, by these energies it never takes that charge with the Fermi level in the gap. Around the S vacancy (3−, spin 1/2), its nearest W (at first 2.40 Å away) moves by under 0.05 Å on average, and its 2 nearest Mo (at first 2.41 Å away) move about 0.05 Å outwards.", "The S vacancy (2+), the S vacancy (+), interstitial W (5+), S on Mo (4+), S on Mo (3+), W on S (6+), W on S (5+), Mo on S (4+) and Mo on S (3+) are left out, since each doesn't hold that charge here, and takes electrons from the valence band or from distant atoms. S on W (6−), S on W (5−), S on Mo (6−) and S on Mo (5−) are left out, since each doesn't hold that charge here, and gives electrons to the conduction band or to distant atoms. Whether a defect holds a charge was tested only in PBEsol or r²SCAN, so a state that is left out might be held with the Fermi level between r²SCAN's band edge and HSE06's. Both limits lie beyond r²SCAN's own band edges, so such a state could pin the Fermi level sooner. W on Mo and Mo on W weren't calculated, being neutral at the ions' usual charges. But such an added ion may take another charge, so a limit may be too hopeful. A hole or an electron in a wide orbital that is made of a band's own states is taken to move with that band's edge from r²SCAN to HSE06. The formation energies above include that change, which is 0.26 eV for interstitial Mo (4+, spin 1), 1.04 eV for S on W (4+), 0.52 eV for S on W (3+, spin 1/2), 0.52 eV for W on S (4+, spin 1), 0.14 eV for the S vacancy (3−, spin 1/2), 0.28 eV for interstitial S (2−, spin 1), 0.14 eV for interstitial S (−, spin 1/2), 0.14 eV for interstitial S (3−, spin 1/2), 0.28 eV for S on W (4−), 0.28 eV for S on Mo (4−), 0.14 eV for S on Mo (3−, spin 1/2), 0.28 eV for W on S (2−), 0.28 eV for W on S (4−), 0.42 eV for W on S (3−, spin 1/2), 0.28 eV for Mo on S (2−), 0.28 eV for Mo on S (4−) and 0.56 eV for Mo on S (3−, spin 1/2). Far inside a band, a charge state that wasn't calculated can form first. So may one that the defect doesn't hold at the band's edge. Such a limit can therefore be too hopeful, by up to about 1 eV.", "The remaining notes are on the crystal's structure and ground state.", "The crystal's relaxation moved far from the starting structure."]}, "run_times": {"this_property": ["Our DFT code, r²SCAN single point, 2 runs (6 atoms): 4 s (105 k-points) and 7 s (324 k-points) on 4 vCPUs (AMD EPYC).", "Our DFT code, r²SCAN single point with band energies, 4 runs (6 atoms): from 5 s (105 k-points, bands at 39 k-points) to 9 s (243 k-points, bands at 4 k-points) on 4 vCPUs (AMD EPYC), summing to 31 s.", "Our DFT code, HSE06 single point with band energies (6 atoms, 150 k-points, bands at 4 k-points): 50 s on 16 vCPUs (AMD EPYC).", "Our DFT code, r²SCAN DFPT Γ-point phonons, permittivity and Born charges with their ground state (6 atoms, 168 k-points, further k-points of its own for the field's response): 18 s on 16 vCPUs (AMD EPYC).", "pydefect, finite-size charge corrections, 177 runs: 2 to 4 s each on 4 vCPUs, summing to 7.3 min.", "Its runs, timed or not, include those on the perfect crystal, and any on an element, but not those behind its hull of competing phases."]}}